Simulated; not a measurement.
{"material": "amorphous LaAlO₃", "defect": "Te in place of Al", "method": "These results are calculated by density functional theory, in the hybrid HSE06 unless a key names another functional. The film is modelled by 6 periodic cells, with no surface, which were chosen from 8 for a low energy and a wide gap. First the learned potential PET-MAD-S 1.6 quenched them from the melt at about 60 K/ps, with springs to keep hot anions from pairing. r²SCAN then aged each by keeping whichever of over 100 local disturbances lowered it, and r²SCAN+rVV10 relaxed it to zero stress. Plain r²SCAN then relaxed its atoms once more. Each site is a random Al atom of a cell. The film only relaxes about the defect, and isn't melted or annealed with it, so an impurity that was there during growth may be bonded otherwise. Our plane-wave PAW DFT code relaxed each charge at fixed volume and spin, first in r²SCAN (500 eV) from distorted starts and from the neighbouring charges' structures, and then in HSE06 (450 eV) from the best of those, at the k-point (¼, ¼, ¼), with Γ too for the band edges. Spin–orbit coupling and zero-point motion are left out. Charged cells have Kumagai and Oba's correction, and vertical levels that of Gake et al., both in our own code, with the film's dielectric constants from perturbation theory in r²SCAN, at Γ in one to three of its cells.", "known_error": "In our tests, mostly on vacancies, H and main-group guests in oxides and nitrides, a site's thermodynamic level in HSE06 moved by 0.05 eV in VASP at the same structures (root mean square), by 0.2 in a cell four times as large, and by 0.2 with 60% more starts, which moved a mean of six sites by 0.1. Most hardly moved, and a few by 1 eV or more. Those starts moved HSE06's vertical levels by 0.4 eV, and formation energies in both HSE06 and r²SCAN by 0.2, apart from two sites in Si₃N₄. Where we compared them, HSE06's gaps of such cells lay from about 1.5 eV under measured ones (SiO₂ and AlN) to about 1 over (Nb₂O₅), so whether a level near an edge is in a real film's gap isn't settled.", "check_against_measurements": "In HSE06, eleven vertical levels in amorphous oxides were 0.9 eV from measured absorption, photoemission and detrapping energies (root mean square), which misses our bar of 0.6, though an absorption also has the attraction that these leave out. The error in a change was 1.2 eV, against 2.1 for predicting none. HSE06's thermodynamic levels in two silicate glasses failed against redox potentials in melts: under 80% of pairs were in order, and changes were worse than predicting none. A melt compensates each charge and these cells don't, and the errors follow the defect's charge, by about 1 eV for each unit.", "definitions": "A level is the Fermi level at which two relaxed charges are equal in energy, whatever barrier lies between them. A vertical level keeps the atoms of its first charge, and has no attraction between electron and hole. Each method's edges are its own highest filled and lowest empty levels of the same cell with nothing added. They can be tail states, and they and the film's own traps can lie on the miscoordinated atoms that a fast quench leaves. U is the level at which a charge gains an electron less that at which it loses one. It is given only at sites where every carrier is on or beside the defect, and the spin on the Te changes in both steps with no bond between anions made or broken, so its mean needn't be the difference of the mean levels. A carrier counts as spread if under about half of it lies in a sphere of 15 atoms' volume. So small a cell can't hold a shallow, hydrogen-like state. A state with no unpaired electron is spin-restricted. Each method has its own state of each charge, which is the lowest that it found, except that one with a spread carrier has to be 0.7 eV lower to count, and one with a carrier trapped elsewhere 0.5 eV. Charges that weren't tried can be lower, as the film itself can trap further carriers. A bond is any contact within 0.45 Å of the covalent radii's sum that no third atom bridges at over 80°. Formation energies have the Fermi level at the method's own valence edge, and exchange atoms with trigonal Te and fcc Al. They leave out what the glass itself gained, where undoing the defect shows a gain. If the Te held all the change, its formal valence would be the charge plus 3. An atom's spin or share is that in its Voronoi cell.", "charges_tried": ["+3", "+2", "+1", "0"], "site": "4 of 6", "place_angstrom": [4.35, 1.67, 6.8], "bonds_of_the_Al_that_was_there_in_r2scan": "O at 1.72, O at 1.75, O at 1.75, O at 1.77 Å", "the_host_cells_atoms_by_number_of_bonds_in_r2scan": {"Al": {"4": 18, "5": 3}, "La": {"5": 1, "6": 6, "7": 10, "8": 4}, "O": {"3": 24, "4": 37, "5": 2}}, "structure_before_relaxing_made_from_the_r2scan_host": {"lattice_angstrom": [[11.902, 0.351, 0.035], [0.346, 11.219, -0.423], [0.026, -0.409, 11.36]], "positions_angstrom": {"Al1": [9.3, 8.89, 8.03], "Al2": [11.75, 7.16, 7.25], "Al3": [11.86, 4.49, 6.2], "Al4": [8.43, 8.56, 0.82], "Al5": [2.98, 4.96, 9.39], "Al6": [7.0, 9.37, 9.69], "Al7": [3.85, 4.18, 2.3], "Al8": [6.9, 2.57, 5.66], "Al9": [3.5, 7.81, 3.26], "Al10": [11.81, 8.93, 9.89], "Al11": [4.44, 10.61, 8.64], "Al12": [4.52, 2.49, 10.44], "Al13": [7.47, 3.2, 0.11], "Al14": [6.92, 3.77, 2.6], "Al15": [9.24, 3.97, 4.76], "Al16": [11.14, 1.96, 3.05], "Al17": [2.06, 10.48, 10.51], "Al18": [3.44, 1.39, 0.8], "Al19": [4.9, 1.44, 3.65], "Al20": [9.99, 2.93, 9.36], "La21": [5.13, 9.78, 1.43], "La22": [1.77, 1.89, 4.65], "La23": [2.36, 7.33, 0.39], "La24": [8.06, 5.72, 7.54], "La25": [3.8, 4.68, 5.91], "La26": [9.76, 8.42, 4.97], "La27": [6.03, 10.13, 5.41], "La28": [9.62, 0.05, 11.1], "La29": [11.67, 9.86, 2.2], "La30": [1.97, 9.15, 6.77], "La31": [8.18, 0.57, 3.15], "La32": [9.5, 5.98, 2.02], "La33": [11.05, 5.88, 10.09], "La34": [6.25, 5.96, 11.46], "La35": [5.01, 7.25, 8.21], "La36": [10.38, 0.74, 6.16], "La37": [7.34, 1.38, 8.5], "La38": [1.22, 1.65, 8.37], "La39": [0.93, 6.02, 3.69], "La40": [6.2, 6.78, 4.0], "La41": [1.05, 3.59, 0.58], "O42": [6.67, 6.02, 9.24], "O43": [5.27, 9.36, 9.53], "O44": [6.36, 11.12, 3.05], "O45": [8.87, 2.27, 10.58], "O46": [7.46, 8.31, 5.11], "O47": [4.96, 0.54, 7.99], "O48": [7.23, 2.28, 1.58], "O49": [0.37, 2.91, 2.79], "O50": [3.19, 5.73, 7.82], "O51": [6.2, 2.88, 10.28], "O52": [7.64, 4.69, 0.99], "O53": [12.26, 10.57, 10.26], "O54": [4.11, 6.01, 10.33], "O55": [9.74, 10.0, 6.77], "O56": [2.66, 10.66, 8.82], "O57": [8.08, 4.72, 3.63], "O58": [3.86, 3.14, 0.79], "O59": [9.28, 10.05, 1.13], "O60": [11.23, 5.34, 0.81], "O61": [9.39, 4.5, 8.97], "O62": [1.52, 5.15, 10.35], "O63": [2.8, 2.41, 6.84], "O64": [12.05, 8.43, -0.02], "O65": [2.43, 5.17, 1.93], "O66": [9.97, 7.36, 7.38], "O67": [11.64, 3.03, 9.91], "O68": [3.3, 3.22, 9.47], "O69": [9.7, 1.56, 8.29], "O70": [3.51, 6.43, 4.32], "O71": [8.2, 3.64, 6.13], "O72": [6.38, 2.58, 3.97], "O73": [10.9, 7.7, 3.02], "O74": [7.8, 10.93, 9.62], "O75": [3.91, 0.74, 2.31], "O76": [11.94, 5.48, 7.62], "O77": [9.17, 7.18, 0.04], "O78": [2.93, 9.75, 0.13], "O79": [1.45, 4.36, 5.23], "O80": [5.48, 4.82, 2.44], "O81": [4.25, 0.88, 5.23], "O82": [11.83, 2.78, 6.47], "O83": [4.68, 8.94, 3.89], "O84": [0.63, 7.84, 8.44], "O85": [10.08, 10.42, 3.91], "O86": [5.85, 6.05, 6.28], "O87": [10.1, 9.11, 9.56], "O88": [4.31, 0.71, 10.6], "O89": [1.86, 8.15, 2.77], "O90": [4.45, 7.54, 1.73], "O91": [7.6, 8.51, 8.27], "O92": [3.75, 3.02, 3.64], "O93": [6.97, 8.97, -0.08], "O94": [0.71, -0.14, 6.87], "O95": [4.27, 9.36, 7.08], "O96": [5.56, 2.94, 6.74], "O97": [7.63, 7.64, 2.16], "O98": [1.78, 1.26, 0.33], "O99": [10.35, 1.06, 1.81], "O100": [12.06, 0.73, 3.94], "O101": [12.3, 7.82, 5.73], "O102": [7.41, 0.93, 6.06], "O103": [10.54, 5.09, 5.1], "O104": [9.74, 2.4, 4.11], "Te105": [4.35, 1.67, 6.8]}}, "gap_in_hse06_ev": 5.37, "gap_in_r2scan_ev": 4.31, "levels": [{"charges": "+3/+2", "above_valence_edge_in_hse06_ev": 1.4, "below_conduction_edge_in_hse06_ev": 3.98, "above_valence_edge_in_r2scan_ev": 0.5}, {"charges": "+2/+1", "above_valence_edge_in_hse06_ev": 1.08, "below_conduction_edge_in_hse06_ev": 4.3, "above_valence_edge_in_r2scan_ev": 0.37}, {"charges": "+1/0", "above_valence_edge_in_hse06_ev": 3.42, "below_conduction_edge_in_hse06_ev": 1.95, "above_valence_edge_in_r2scan_ev": 2.64}, {"charges": "+3/+1", "above_valence_edge_in_hse06_ev": 1.24, "below_conduction_edge_in_hse06_ev": 4.14, "above_valence_edge_in_r2scan_ev": 0.43}], "vertical_levels": [{"from_charge": "+3", "to_charge": "+2", "above_valence_edge_in_hse06_ev": 3.46, "below_conduction_edge_in_hse06_ev": 1.91}, {"from_charge": "+2", "to_charge": "+3", "above_valence_edge_in_hse06_ev": -0.4, "below_conduction_edge_in_hse06_ev": 5.77, "notes_on_hse06": ["Here it lies within the valence band."]}, {"from_charge": "+2", "to_charge": "+1", "above_valence_edge_in_hse06_ev": 2.62, "below_conduction_edge_in_hse06_ev": 2.75}, {"from_charge": "+1", "to_charge": "+2", "above_valence_edge_in_hse06_ev": -0.23, "below_conduction_edge_in_hse06_ev": 5.6, "notes_on_hse06": ["Here it lies within the valence band."]}, {"from_charge": "+1", "to_charge": "0", "above_valence_edge_in_hse06_ev": 5.28, "below_conduction_edge_in_hse06_ev": 0.09}, {"from_charge": "0", "to_charge": "+1", "above_valence_edge_in_hse06_ev": 1.56, "below_conduction_edge_in_hse06_ev": 3.81}], "u_by_charge_in_hse06_ev": {"+2": -0.32, "+1": 2.35}, "states_in_hse06": [{"charge": "+3", "unpaired_electrons": 0, "lowest_of_the_charges_tried_at_fermi_levels": "below 1.24 eV", "formation_energy_in_r2scan_ev": 4.34, "correction_included_in_hse06_ev": 1.4, "bonds_of_the_added_Te": "O at 1.81, O at 1.83, O at 1.84, O at 1.94, O at 2.00 Å", "other_minima": [{"uncorrected_energy_over_this_in_hse06_ev": 0.74, "unpaired_electrons": 2, "carriers": "some trapped elsewhere in the film"}], "unpaired_electrons_tried_in_either_method": [0, 2], "starts": {"HSE06": 2, "r²SCAN": 16}, "largest_force_ev_per_angstrom": 0.01, "relaxed_positions_of_atoms_that_moved_over_0.15_angstrom": {"Al2": [11.7, 7.26, 7.01], "Al4": [8.48, 8.38, 0.95], "Al5": [3.36, 4.91, 9.33], "Al6": [7.08, 9.14, 9.8], "Al7": [3.91, 4.21, 2.16], "Al9": [3.21, 8.33, 3.42], "Al10": [11.99, 8.88, 9.63], "Al11": [4.45, 10.46, 8.76], "Al12": [4.8, 2.29, 10.51], "Al13": [7.62, 2.94, 0.21], "Al19": [4.81, 1.59, 3.65], "Al20": [10.01, 2.95, 9.62], "La21": [5.09, 9.99, 0.97], "La22": [1.66, 1.97, 4.58], "La23": [2.57, 7.26, 0.37], "La24": [8.65, 5.5, 7.46], "La25": [3.68, 4.99, 5.56], "La26": [9.31, 8.42, 4.71], "La27": [5.65, 10.29, 5.35], "La28": [9.68, -0.27, 11.19], "La30": [2.12, 9.1, 6.47], "La31": [8.02, 0.49, 3.16], "La32": [9.61, 5.82, 2.06], "La33": [11.32, 5.89, 10.17], "La34": [6.85, 5.6, 10.83], "La35": [5.32, 7.16, 7.88], "La37": [7.77, 0.93, 8.44], "La38": [0.7, 1.32, 8.48], "La39": [0.87, 6.15, 3.55], "La40": [6.08, 6.88, 3.67], "O42": [6.84, 5.63, 8.67], "O43": [5.35, 9.3, 9.71], "O44": [6.13, 11.24, 3.15], "O45": [9.01, 1.97, 10.7], "O46": [7.04, 8.61, 4.91], "O47": [4.97, 0.66, 8.18], "O48": [7.11, 2.16, 1.67], "O50": [3.47, 5.6, 7.74], "O51": [6.43, 2.76, 10.34], "O52": [7.84, 4.48, 1.01], "O53": [12.3, 10.55, 10.04], "O54": [4.47, 5.88, 10.33], "O55": [9.27, 10.37, 7.05], "O58": [3.84, 3.17, 0.64], "O60": [11.61, 5.68, 1.02], "O61": [9.35, 4.52, 9.36], "O62": [1.88, 4.94, 10.26], "O63": [2.44, 2.45, 7.09], "O64": [12.35, 8.32, -0.33], "O65": [2.55, 5.26, 1.89], "O66": [9.93, 7.62, 6.96], "O67": [11.65, 3.2, 10.12], "O68": [3.96, 3.04, 9.09], "O69": [10.07, 1.72, 8.35], "O70": [3.26, 6.83, 4.34], "O74": [7.89, 10.68, 9.76], "O75": [3.76, 0.85, 2.36], "O76": [11.56, 5.56, 7.49], "O77": [9.18, 7.0, 0.1], "O81": [4.18, 1.35, 5.56], "O83": [3.46, 9.62, 4.56], "O84": [0.72, 7.81, 8.16], "O85": [9.94, 10.43, 3.98], "O86": [5.69, 6.15, 5.83], "O87": [10.25, 8.88, 9.44], "O88": [4.39, 0.58, 10.79], "O89": [1.7, 8.2, 2.53], "O90": [4.51, 8.18, 2.22], "O91": [7.65, 8.27, 8.4], "O93": [7.02, 8.66, -0.01], "O94": [0.45, -0.32, 6.95], "O95": [4.42, 9.39, 7.27], "O96": [5.49, 3.3, 6.82], "O97": [8.02, 7.58, 2.47], "O99": [10.32, 0.87, 1.85], "O101": [12.41, 7.82, 5.54], "O102": [7.07, 0.98, 6.19], "O103": [10.41, 5.01, 5.06], "O104": [9.6, 2.29, 4.05], "Te105": [4.2, 2.11, 7.34]}}, {"charge": "+2", "unpaired_electrons": 1, "carriers": "on or beside the defect", "formation_energy_in_r2scan_ev": 4.84, "correction_included_in_hse06_ev": 0.71, "bonds_of_the_added_Te": "O at 1.86, O at 1.88, O at 2.01, O at 2.02, O at 2.17 Å", "atoms_with_most_spin": [{"atom": "Te105", "spin": 0.28}, {"atom": "O47", "spin": 0.27, "from_the_added_atom_angstrom": 2.0, "bonds": "Al at 1.90, Te at 2.02, La at 2.57, La at 2.87 Å"}, {"atom": "O63", "spin": 0.25, "from_the_added_atom_angstrom": 1.9, "bonds": "Te at 1.88, La at 2.60, La at 2.62, La at 2.67 Å"}], "other_minima": [{"uncorrected_energy_over_this_in_hse06_ev": 0.14, "unpaired_electrons": 1}], "unpaired_electrons_tried_in_either_method": [1], "starts": {"HSE06": 2, "r²SCAN": 17}, "largest_force_ev_per_angstrom": 0.022, "relaxed_positions_of_atoms_that_moved_over_0.15_angstrom": {"Al2": [11.75, 7.28, 7.02], "Al3": [11.76, 4.55, 6.09], "Al4": [8.5, 8.36, 0.97], "Al5": [3.3, 4.87, 9.36], "Al6": [7.12, 9.12, 9.81], "Al8": [6.75, 2.57, 5.72], "Al9": [3.28, 8.25, 3.43], "Al10": [12.0, 8.89, 9.65], "Al11": [4.54, 10.49, 8.77], "Al12": [4.76, 2.33, 10.53], "Al13": [7.62, 2.95, 0.2], "Al15": [9.11, 3.88, 4.75], "Al19": [4.78, 1.54, 3.69], "Al20": [10.01, 2.93, 9.55], "La21": [5.09, 9.97, 0.99], "La22": [1.66, 2.02, 4.54], "La23": [2.54, 7.27, 0.36], "La24": [8.46, 5.57, 7.49], "La25": [3.67, 4.92, 5.7], "La26": [9.36, 8.41, 4.74], "La27": [5.69, 10.24, 5.37], "La28": [9.7, -0.25, 11.19], "La30": [2.15, 9.17, 6.51], "La31": [8.01, 0.49, 3.21], "La32": [9.63, 5.8, 2.1], "La33": [11.26, 5.89, 10.16], "La34": [6.71, 5.59, 11.03], "La35": [5.24, 7.17, 8.01], "La37": [7.77, 0.89, 8.38], "La38": [0.79, 1.52, 8.37], "La39": [0.91, 6.16, 3.54], "La40": [6.11, 6.8, 3.78], "O42": [6.78, 5.7, 8.87], "O43": [5.39, 9.29, 9.73], "O44": [6.13, 11.18, 3.11], "O45": [8.96, 1.97, 10.6], "O46": [7.09, 8.55, 4.94], "O47": [5.24, 0.53, 8.23], "O48": [7.15, 2.14, 1.67], "O49": [0.21, 2.87, 2.74], "O50": [3.42, 5.67, 7.81], "O51": [6.37, 2.88, 10.43], "O52": [7.9, 4.45, 1.05], "O53": [12.33, 10.55, 10.07], "O54": [4.39, 5.87, 10.38], "O55": [9.32, 10.33, 7.03], "O56": [2.79, 10.85, 8.78], "O59": [9.28, 9.91, 1.19], "O60": [11.59, 5.67, 1.0], "O61": [9.39, 4.51, 9.24], "O62": [1.81, 4.94, 10.27], "O63": [2.5, 2.83, 6.86], "O64": [12.33, 8.32, -0.31], "O65": [2.54, 5.26, 1.87], "O66": [9.97, 7.6, 6.99], "O67": [11.64, 3.18, 10.1], "O68": [3.84, 3.05, 9.17], "O69": [10.13, 1.7, 8.3], "O70": [3.38, 6.7, 4.29], "O74": [7.94, 10.65, 9.74], "O75": [3.73, 0.83, 2.39], "O76": [11.68, 5.59, 7.49], "O77": [9.18, 6.97, 0.12], "O78": [2.98, 9.77, -0.02], "O79": [1.32, 4.45, 5.09], "O80": [5.54, 4.82, 2.27], "O81": [4.12, 1.21, 5.46], "O82": [11.79, 2.81, 6.3], "O83": [3.55, 9.5, 4.59], "O84": [0.75, 7.88, 8.16], "O86": [5.75, 6.09, 5.98], "O87": [10.26, 8.89, 9.46], "O88": [4.42, 0.6, 10.83], "O89": [1.75, 8.21, 2.56], "O90": [4.56, 8.13, 2.2], "O91": [7.68, 8.25, 8.39], "O93": [7.04, 8.66, 0.01], "O95": [4.43, 9.37, 7.29], "O96": [5.42, 3.1, 6.84], "O97": [8.01, 7.54, 2.48], "O99": [10.27, 0.92, 1.86], "O101": [12.45, 7.87, 5.54], "O102": [7.2, 0.93, 6.06], "O103": [10.35, 5.05, 5.09], "O104": [9.59, 2.32, 4.09], "Te105": [4.08, 1.92, 7.34]}}, {"charge": "+1", "unpaired_electrons": 0, "carriers": "on or beside the defect", "lowest_of_the_charges_tried_at_fermi_levels": "above 1.24 eV and below 3.42 eV", "formation_energy_in_r2scan_ev": 5.21, "correction_included_in_hse06_ev": 0.25, "bonds_of_the_added_Te": "O at 1.88, O at 1.89, O at 2.00, O at 2.31, O at 2.41 Å", "unpaired_electrons_tried_in_either_method": [0, 2], "starts": {"HSE06": 3, "r²SCAN": 35}, "largest_force_ev_per_angstrom": 0.028, "relaxed_positions_of_atoms_that_moved_over_0.15_angstrom": {"Al2": [11.76, 7.28, 7.04], "Al3": [11.75, 4.57, 6.08], "Al4": [8.49, 8.36, 0.98], "Al5": [3.22, 4.91, 9.38], "Al6": [7.11, 9.11, 9.82], "Al8": [6.74, 2.54, 5.71], "Al9": [3.29, 8.22, 3.45], "Al10": [11.99, 8.9, 9.68], "Al11": [4.6, 10.47, 8.7], "Al12": [4.68, 2.43, 10.5], "Al13": [7.58, 2.97, 0.17], "Al15": [9.08, 3.89, 4.77], "Al16": [10.99, 1.93, 3.04], "Al17": [2.12, 10.53, 10.37], "Al19": [4.77, 1.51, 3.67], "La21": [5.08, 9.96, 1.01], "La22": [1.64, 2.05, 4.53], "La24": [8.31, 5.6, 7.5], "La25": [3.66, 4.9, 5.75], "La26": [9.4, 8.42, 4.79], "La27": [5.71, 10.2, 5.41], "La28": [9.7, -0.21, 11.18], "La30": [2.14, 9.19, 6.53], "La31": [8.0, 0.5, 3.24], "La32": [9.61, 5.8, 2.11], "La33": [11.21, 5.9, 10.16], "La34": [6.61, 5.61, 11.15], "La35": [5.17, 7.16, 8.11], "La37": [7.7, 0.82, 8.35], "La38": [0.82, 1.59, 8.34], "La39": [0.89, 6.17, 3.53], "La40": [6.12, 6.76, 3.84], "O42": [6.75, 5.72, 8.99], "O43": [5.38, 9.27, 9.75], "O44": [6.12, 11.15, 3.09], "O45": [8.9, 1.99, 10.54], "O46": [7.12, 8.5, 4.97], "O47": [5.44, 0.23, 8.13], "O48": [7.16, 2.14, 1.65], "O49": [0.19, 2.88, 2.72], "O50": [3.35, 5.72, 7.83], "O51": [6.3, 2.98, 10.47], "O52": [7.89, 4.46, 1.06], "O53": [12.33, 10.57, 10.07], "O54": [4.32, 5.94, 10.39], "O55": [9.33, 10.28, 7.0], "O56": [2.82, 10.78, 8.76], "O59": [9.28, 9.9, 1.2], "O60": [11.56, 5.67, 1.01], "O61": [9.4, 4.51, 9.14], "O62": [1.74, 5.02, 10.3], "O63": [2.53, 2.88, 6.74], "O64": [12.28, 8.36, -0.26], "O66": [9.96, 7.55, 7.05], "O67": [11.61, 3.19, 10.09], "O68": [3.71, 3.16, 9.24], "O69": [10.18, 1.66, 8.29], "O70": [3.41, 6.67, 4.3], "O71": [8.09, 3.56, 6.18], "O74": [7.96, 10.62, 9.76], "O75": [3.75, 0.83, 2.33], "O76": [11.76, 5.59, 7.5], "O77": [9.17, 6.97, 0.13], "O79": [1.29, 4.48, 5.04], "O80": [5.53, 4.82, 2.27], "O81": [4.09, 1.14, 5.38], "O82": [11.77, 2.84, 6.29], "O83": [3.56, 9.47, 4.61], "O84": [0.74, 7.89, 8.19], "O86": [5.8, 6.04, 6.07], "O87": [10.25, 8.9, 9.48], "O88": [4.43, 0.67, 10.75], "O89": [1.75, 8.22, 2.59], "O90": [4.57, 8.1, 2.21], "O91": [7.67, 8.23, 8.4], "O93": [7.03, 8.67, 0.02], "O95": [4.39, 9.26, 7.28], "O96": [5.4, 2.98, 6.83], "O97": [7.96, 7.51, 2.46], "O99": [10.25, 0.93, 1.86], "O101": [12.4, 7.89, 5.56], "O102": [7.3, 0.9, 5.95], "O103": [10.32, 5.07, 5.1], "O104": [9.58, 2.34, 4.09], "Te105": [3.99, 1.81, 7.26]}}, {"charge": "0", "unpaired_electrons": 1, "carriers": "on or beside the defect", "lowest_of_the_charges_tried_at_fermi_levels": "above 3.42 eV", "formation_energy_in_r2scan_ev": 7.85, "bonds_of_the_added_Te": "O at 1.97, O at 1.99, O at 2.08, O at 2.31, La at 3.29 Å", "atoms_with_most_spin": [{"atom": "Te105", "spin": 0.49}, {"atom": "O47", "spin": 0.17, "from_the_added_atom_angstrom": 2.3, "bonds": "Al at 1.78, Te at 2.31, La at 2.50, La at 2.52 Å"}], "other_minima": [{"uncorrected_energy_over_this_in_hse06_ev": 0.1, "unpaired_electrons": 1}], "unpaired_electrons_tried_in_either_method": [1], "starts": {"HSE06": 2, "r²SCAN": 31}, "largest_force_ev_per_angstrom": 0.014, "relaxed_positions_of_atoms_that_moved_over_0.15_angstrom": {"Al2": [11.67, 7.16, 7.06], "Al5": [3.1, 4.85, 9.51], "Al6": [6.99, 9.16, 9.71], "Al7": [3.85, 4.34, 2.34], "Al8": [7.09, 2.56, 5.67], "Al9": [3.21, 8.27, 3.41], "Al10": [11.92, 8.97, 9.65], "Al11": [4.43, 10.26, 8.4], "Al12": [4.47, 2.36, 10.79], "Al15": [9.33, 4.0, 4.59], "Al18": [3.17, 1.48, 1.2], "Al19": [4.89, 1.7, 3.74], "La21": [5.07, 10.11, 0.97], "La24": [8.16, 5.55, 7.51], "La25": [3.77, 4.95, 5.69], "La26": [9.32, 8.56, 4.86], "La27": [5.43, 10.22, 5.25], "La28": [9.62, -0.11, 11.11], "La30": [1.92, 9.1, 6.37], "La34": [6.43, 5.69, 11.25], "La35": [5.07, 7.06, 8.16], "La36": [10.31, 0.86, 5.98], "La37": [7.58, 0.81, 8.22], "La38": [0.72, 1.19, 8.46], "La39": [0.77, 6.01, 3.59], "La40": [6.11, 6.86, 3.81], "O42": [6.65, 5.71, 9.09], "O44": [6.13, 11.31, 2.96], "O45": [8.72, 2.05, 10.48], "O46": [7.03, 8.66, 4.83], "O47": [5.19, 0.11, 7.93], "O49": [0.46, 2.83, 2.68], "O50": [3.39, 5.42, 7.88], "O51": [6.03, 3.05, 10.64], "O52": [7.83, 4.56, 0.99], "O53": [12.34, 10.64, 9.98], "O55": [9.16, 10.16, 6.87], "O56": [2.82, 10.74, 8.86], "O58": [3.6, 3.2, 1.01], "O60": [11.54, 5.69, 0.99], "O61": [9.37, 4.54, 9.14], "O63": [2.51, 1.17, 6.92], "O64": [12.16, 8.52, -0.21], "O65": [2.5, 5.38, 2.0], "O66": [9.89, 7.48, 7.07], "O67": [11.52, 3.09, 10.1], "O68": [3.28, 3.09, 9.73], "O69": [9.94, 1.62, 8.27], "O70": [3.52, 6.82, 4.4], "O71": [8.43, 3.65, 6.04], "O72": [6.42, 2.76, 4.03], "O73": [10.71, 7.75, 3.11], "O74": [7.85, 10.66, 9.68], "O75": [3.49, 0.94, 2.78], "O76": [11.72, 5.48, 7.51], "O80": [5.53, 4.9, 2.3], "O81": [4.58, 1.34, 5.48], "O83": [3.3, 9.64, 4.47], "O84": [0.63, 7.76, 8.24], "O86": [5.91, 6.03, 6.14], "O87": [10.19, 9.04, 9.42], "O88": [4.41, 0.64, 11.34], "O89": [1.64, 8.12, 2.65], "O90": [4.53, 8.23, 2.23], "O91": [7.6, 8.2, 8.38], "O92": [3.83, 3.3, 3.77], "O93": [6.89, 8.77, -0.06], "O94": [0.12, -0.51, 7.09], "O95": [4.18, 9.05, 7.11], "O96": [6.21, 2.66, 7.17], "O97": [7.78, 7.57, 2.26], "O99": [10.43, 0.9, 1.76], "O101": [12.37, 7.72, 5.58], "O102": [7.77, 0.95, 5.68], "O103": [10.69, 5.04, 4.89], "O104": [9.74, 2.46, 3.87], "Te105": [4.21, 2.1, 7.28]}}]}